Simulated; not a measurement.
{"material": "amorphous SiO₂/largely crystalline HfO₂ with an oxide layer of 50% Ba and 50% Li", "family": "dipole layers between amorphous silica and largely crystalline hafnia", "design": {"dopant": "Li", "codopant": "Ba", "share": 50}, "added_cations_1e14_per_cm2": {"Ba": 3.63, "Li": 3.63}, "method": "Learned potentials made this structure. NEP89 quenched the two films, and PET-MAD relaxed them, and then, with every mass set to 25 u, melted the middle of the stack at 5000 K, held it at 3200 K for 4.5 ps, cooled it to 1400 K in 9 ps and then to 100 K, and relaxed it. r²SCAN at 500 eV (PAW, Γ point, dipole correction) then relaxed it for up to 12 steps, towards 0.12 eV/Å. Atoms tagged 0 stayed where the potentials put them, and those tagged 2 moved as one body. The undoped stacks' and crystalline oxides' values were calculated beforehand in the DFT code, with the same PAW files. A threshold shift is the vacuum step of a blank, which is the same stack with a layer of HfO₂, less this stack's.", "check_against_measurements": "This method missed its check: for six elements, differences between mean shifts were 0.32 V off, where 0.25 was allowed and predicting no change gives 0.44. That supports a large change's direction, and not its size. The other quantities are unchecked. No measured shift was compared for Ba. No measured shift was compared for Li.", "limits": "There is no silicon channel, gate metal or fixed charge, and the layer was put at the interface by hand. The potentials have no explicit long-range electrostatics. PET-MAD's energies favour large dipoles more than r²SCAN's do, so it probably exaggerates differences between layers. The slab's free faces can set its gap. The melt's height is fixed by an assumed volume for each oxide, which the added thickness mostly repeats.", "note": "This is one small glass. Its step scatters from glass to glass by 0.6 to 1.2 V, depending on the layer, so only the mean of many is a prediction. A state's shares are as the DFT code divides it among the atoms, and another division would give other shares.", "zero_of_the_shifts": "The blank only adds HfO₂ to HfO₂, which should shift nothing, yet its vacuum step lies 0.26 ± 0.05 V from that of the stack with no layer, for an unknown cause. So the zero of these shifts is unsure by about that much, and those from the blank were mostly more negative than the measured ones.", "threshold_shift_of_all_cells_V": {"mean": -1.158, "standard_error": 0.077, "cells": 126, "mean_from_the_stack_with_no_layer": -0.893}, "r2SCAN": {"vacuum_step_hafnia_less_silica_eV": 0.482, "slab_gap_eV": 3.474, "highest_filled_state_shares": {"Si": 0.03, "O": 0.94, "Hf": 0.0, "Li": 0.01, "Ba": 0.02}, "lowest_empty_state_shares": {"Si": 0.23, "O": 0.71, "Hf": 0.0, "Li": 0.02, "Ba": 0.03}, "threshold_shift_V": -1.901, "largest_force_left_eV_per_angstrom": 0.355, "dopants": {"Ba": {"effective_coordination_number": 4.63, "oxygen_bond_angstrom": 2.689, "share_of_its_oxygens_on_Si": 0.6, "share_of_its_oxygens_on_Hf": 0.45}, "Li": {"effective_coordination_number": 3.32, "oxygen_bond_angstrom": 1.941, "share_of_its_oxygens_on_Si": 0.69, "share_of_its_oxygens_on_Hf": 0.46}}, "Si_O_Si_bridges": 43, "oxygens_on_one_Si": 10, "O_O_bonds": 0}, "structure_from_the_learned_potentials": {"cell_angstrom": [10.5, 10.5, 29.0], "elements": "Si O O Si Si Si Si O O Si Si O Si O O O O O O Si O O Si O O O O Si O Si O Si O O O O O O Si O O O Si O Si O Si Si O Si O Si Si O O Si O O O O O O O Si O Si O O O O O O O O O Hf Hf Hf O O O Hf O Hf O Hf O Hf Hf Hf O O O Hf O O Hf Hf O O Hf Hf O O O Hf O O Hf O O Hf O O O O O Hf Hf O O Hf O O Hf O O Hf Hf O O O O O O O O O O O Hf O O O O Li Ba O Li Ba O O Ba Ba Li O Li O", "tags": "00011000001101010111011001100101111101110100111110001101111001001010101012121222221222212211211211212121112211121121212211221222211121121121112211111111111111", "positions_angstrom": [[0.76, 0.581, 6.118], [4.452, 4.374, 8.284], [8.65, 3.185, 7.007], [5.608, 4.091, 12.608], [9.656, 5.547, 10.435], [4.683, 7.5, 6.817], [5.706, 1.906, 6.21], [0.191, 9.733, 6.824], [2.17, 0.05, 5.465], [8.631, 1.666, 6.418], [6.812, 6.409, 10.899], [4.089, 8.186, 10.8], [9.533, 9.768, 7.967], [2.29, 2.758, 14.682], [4.379, 6.017, 6.204], [3.473, 3.825, 10.827], [1.183, 1.844, 7.043], [5.557, 10.202, 12.185], [8.218, 5.665, 11.18], [9.635, 1.014, 14.388], [5.341, 3.475, 5.945], [5.604, 10.013, 9.561], [10.461, 5.411, 13.225], [3.704, 10.429, 7.72], [3.813, 7.754, 8.173], [5.394, 2.611, 11.821], [10.057, 7.027, 9.872], [9.352, 4.511, 7.61], [2.787, 3.875, 6.307], [3.77, 3.419, 15.111], [4.206, 8.718, 5.827], [2.114, 1.428, 13.717], [7.003, 4.005, 13.388], [9.175, 9.968, 14.236], [0.451, 1.356, 13.43], [0.352, 8.805, 11.83], [7.197, 1.58, 5.667], [6.589, 7.96, 11.347], [3.221, 4.451, 9.382], [1.345, 5.448, 13.985], [8.646, 0.603, 7.66], [5.694, 5.399, 11.596], [1.56, 3.396, 7.254], [2.054, 3.38, 8.799], [3.148, 7.572, 9.607], [4.414, 4.008, 13.684], [0.314, 8.454, 10.315], [3.883, 2.32, 11.25], [1.771, 8.375, 9.601], [7.62, 7.162, 7.966], [9.89, 1.242, 5.424], [4.726, 0.668, 8.75], [5.456, 9.141, 11.012], [2.678, 1.792, 12.184], [8.622, 8.436, 7.963], [8.364, 3.17, 13.112], [6.86, 6.579, 9.28], [3.901, 1.434, 9.904], [9.533, 6.655, 13.518], [9.582, 4.357, 9.206], [0.354, 4.46, 6.975], [10.148, 9.782, 9.472], [4.675, 0.869, 5.49], [4.265, 4.461, 6.659], [0.185, 5.007, 11.548], [3.661, 10.243, 6.095], [2.804, 5.972, 9.705], [8.454, 5.859, 7.382], [3.805, 4.765, 16.008], [5.608, 1.663, 7.827], [9.622, 4.017, 13.669], [6.298, 7.531, 7.079], [0.542, 6.79, 18.048], [6.6, 1.529, 23.573], [8.892, 7.914, 16.691], [5.162, 1.528, 22.048], [9.232, 1.567, 18.163], [10.418, 5.023, 22.043], [6.275, 10.277, 21.761], [9.045, 5.022, 23.512], [3.749, 6.783, 21.568], [10.412, 1.527, 22.045], [7.803, 8.667, 19.538], [5.16, 8.529, 22.053], [3.747, 10.281, 21.565], [7.748, 10.276, 23.146], [9.007, 3.268, 21.56], [4.505, 4.952, 17.849], [7.75, 6.775, 23.146], [7.751, 3.272, 23.144], [10.287, 10.008, 18.045], [2.638, 8.765, 19.073], [3.789, 8.533, 23.525], [1.687, 6.867, 19.602], [8.376, 6.182, 18.83], [9.0, 6.778, 21.561], [9.96, 9.418, 16.079], [6.692, 10.348, 19.218], [1.348, 8.528, 23.573], [3.32, 6.4, 18.559], [2.498, 6.778, 23.15], [1.401, 3.156, 19.46], [6.284, 3.276, 21.752], [2.355, 0.592, 17.475], [0.379, 2.953, 17.773], [4.022, 1.667, 18.19], [1.034, 3.275, 21.752], [6.606, 5.024, 23.573], [1.459, 10.372, 19.238], [0.075, 1.502, 19.854], [4.044, 8.577, 16.069], [2.5, 3.275, 23.147], [10.096, 1.136, 15.945], [0.852, 5.019, 20.012], [1.027, 6.777, 21.76], [5.709, 6.738, 17.8], [1.025, 10.278, 21.759], [6.693, 6.854, 19.568], [2.496, 10.279, 23.149], [9.041, 8.528, 23.516], [8.253, 3.318, 18.102], [4.266, 8.296, 17.971], [3.791, 1.528, 23.522], [3.756, 3.274, 21.564], [6.834, 3.146, 19.496], [6.276, 6.778, 21.762], [1.354, 5.025, 23.573], [10.412, 8.528, 22.045], [5.167, 5.025, 22.049], [7.734, 0.268, 17.509], [2.631, 1.472, 19.752], [1.106, 8.738, 15.571], [8.997, 10.278, 21.559], [5.765, 5.003, 19.893], [3.07, 3.578, 18.399], [6.601, 8.527, 23.576], [5.571, 3.213, 17.966], [5.396, 1.552, 19.852], [1.348, 1.531, 23.574], [7.892, 1.409, 19.76], [9.412, 7.883, 18.605], [2.825, 0.145, 14.262], [3.794, 5.026, 23.518], [9.041, 1.522, 23.518], [8.432, 2.463, 11.674], [1.319, 1.953, 16.473], [5.638, 10.453, 15.14], [5.374, 8.5, 19.847], [9.566, 8.4, 13.095], [9.69, 5.121, 16.534], [5.058, 10.317, 17.922], [8.298, 1.902, 14.162], [0.15, 1.925, 10.707], [2.548, 7.625, 13.924], [6.749, 1.2, 11.772], [0.331, 8.48, 20.017], [2.541, 9.879, 15.977], [4.422, 2.163, 15.914]]}, "structure_after_r2SCAN": {"cell_angstrom": [10.5, 10.5, 29.0], "elements": "Si O O Si Si Si Si O O Si Si O Si O O O O O O Si O O Si O O O O Si O Si O Si O O O O O O Si O O O Si O Si O Si Si O Si O Si Si O O Si O O O O O O O Si O Si O O O O O O O O O Hf Hf Hf O O O Hf O Hf O Hf O Hf Hf Hf O O O Hf O O Hf Hf O O Hf Hf O O O Hf O O Hf O O Hf O O O O O Hf Hf O O Hf O O Hf O O Hf Hf O O O O O O O O O O O Hf O O O O Li Ba O Li Ba O O Ba Ba Li O Li O", "tags": "00011000001101010111011001100101111101110100111110001101111001001010101012121222221222212211211211212121112211121121212211221222211121121121112211111111111111", "positions_angstrom": [[0.76, 0.581, 6.118], [4.452, 4.374, 8.284], [8.65, 3.185, 7.007], [5.916, 4.005, 12.593], [9.808, 5.521, 10.423], [4.683, 7.5, 6.817], [5.706, 1.906, 6.21], [0.191, 9.733, 6.824], [2.17, 0.05, 5.465], [8.631, 1.666, 6.418], [6.976, 6.41, 10.927], [4.236, 8.15, 10.781], [9.533, 9.768, 7.967], [2.776, 2.556, 14.898], [4.379, 6.017, 6.204], [3.579, 3.796, 10.826], [1.183, 1.844, 7.043], [5.734, 10.229, 12.1], [8.404, 5.714, 11.234], [10.066, 0.986, 14.601], [5.341, 3.475, 5.945], [5.636, 9.995, 9.499], [11.024, 5.262, 12.988], [3.704, 10.429, 7.72], [3.813, 7.754, 8.173], [5.664, 2.634, 11.643], [10.198, 7.055, 9.969], [9.352, 4.511, 7.61], [2.787, 3.875, 6.307], [4.299, 3.191, 15.161], [4.206, 8.718, 5.827], [2.533, 1.308, 13.844], [7.302, 3.862, 13.368], [9.436, 10.006, 14.398], [0.871, 1.279, 13.615], [0.39, 9.274, 11.725], [7.197, 1.58, 5.667], [6.72, 7.968, 11.331], [3.235, 4.426, 9.402], [1.914, 4.906, 13.644], [8.646, 0.603, 7.66], [5.914, 5.386, 11.684], [1.56, 3.396, 7.254], [2.054, 3.38, 8.799], [3.224, 7.555, 9.642], [4.747, 3.802, 13.673], [0.389, 8.525, 10.351], [4.092, 2.33, 11.261], [1.876, 8.397, 9.717], [7.62, 7.162, 7.966], [9.89, 1.242, 5.424], [4.726, 0.668, 8.75], [5.576, 9.139, 10.961], [3.032, 1.747, 12.315], [8.622, 8.436, 7.963], [8.744, 3.131, 13.225], [6.937, 6.549, 9.305], [3.939, 1.417, 9.931], [10.626, 6.766, 13.185], [9.582, 4.357, 9.206], [0.354, 4.46, 6.975], [10.207, 9.772, 9.415], [4.675, 0.869, 5.49], [4.265, 4.461, 6.659], [0.422, 4.832, 11.345], [3.661, 10.243, 6.095], [2.862, 5.961, 9.735], [8.454, 5.859, 7.382], [4.422, 4.529, 16.06], [5.608, 1.663, 7.827], [9.872, 4.221, 13.58], [6.298, 7.531, 7.079], [1.333, 6.39, 18.019], [7.41, 1.138, 23.578], [9.561, 7.532, 16.722], [5.971, 1.137, 22.052], [10.019, 1.216, 18.276], [11.227, 4.632, 22.048], [7.084, 9.886, 21.765], [9.854, 4.631, 23.516], [4.558, 6.392, 21.572], [11.222, 1.136, 22.049], [8.599, 8.26, 19.558], [5.969, 8.138, 22.057], [4.556, 9.89, 21.569], [8.557, 9.885, 23.15], [9.816, 2.877, 21.564], [5.274, 4.585, 17.867], [8.56, 6.384, 23.15], [8.56, 2.882, 23.148], [11.09, 9.632, 18.03], [3.425, 8.387, 19.09], [4.598, 8.142, 23.53], [2.469, 6.483, 19.601], [9.147, 5.788, 18.836], [9.81, 6.387, 21.565], [10.271, 9.248, 16.171], [7.466, 9.929, 19.237], [2.158, 8.137, 23.577], [4.108, 6.034, 18.583], [3.307, 6.387, 23.154], [2.227, 2.777, 19.529], [7.093, 2.885, 21.756], [3.114, 0.233, 17.478], [1.156, 2.616, 17.888], [4.78, 1.282, 18.208], [1.843, 2.884, 21.757], [7.415, 4.633, 23.577], [2.229, 9.976, 19.258], [0.884, 1.104, 19.895], [4.497, 8.235, 16.095], [3.309, 2.884, 23.151], [10.649, 0.997, 16.114], [1.65, 4.644, 20.024], [1.836, 6.386, 21.764], [6.466, 6.384, 17.779], [1.834, 9.888, 21.763], [7.457, 6.485, 19.554], [3.305, 9.888, 23.154], [9.85, 8.137, 23.52], [9.006, 2.937, 18.168], [5.01, 7.949, 17.948], [4.6, 1.137, 23.526], [4.565, 2.883, 21.568], [7.554, 2.748, 19.511], [7.085, 6.388, 21.766], [2.163, 4.634, 23.577], [11.221, 8.137, 22.05], [5.976, 4.634, 22.053], [8.608, -0.21, 17.575], [3.44, 1.064, 19.766], [1.357, 8.702, 15.299], [9.806, 9.887, 21.563], [6.526, 4.62, 19.874], [3.865, 3.211, 18.445], [7.41, 8.136, 23.58], [6.334, 2.825, 17.938], [6.16, 1.153, 19.845], [2.157, 1.14, 23.578], [8.634, 1.018, 19.798], [10.202, 7.478, 18.596], [3.277, 0.006, 14.302], [4.603, 4.636, 23.522], [9.85, 1.131, 23.522], [8.772, 2.235, 11.893], [2.028, 1.594, 16.588], [5.868, 10.164, 14.93], [6.161, 8.138, 19.836], [10.433, 8.536, 13.33], [10.341, 4.62, 16.674], [5.857, 9.937, 17.876], [8.889, 2.094, 14.485], [0.499, 1.515, 10.954], [2.923, 7.081, 14.205], [7.033, 1.198, 11.709], [1.117, 8.092, 20.006], [2.921, 9.549, 15.981], [5.061, 1.939, 15.837]]}, "run_times": ["melt and quench of 2 cells with the learned potential PET-MAD, 64 runs (158 atoms): 1,966 to 4,964 s each on 4 vCPUs (AMD EPYC, Intel Xeon).", "r²SCAN relaxation, 126 runs (158 atoms): 101 to 1,729 s each on 16 vCPUs (AMD EPYC, Intel Xeon).", "HSE06 single point, 4 runs (158 atoms): 410 to 620 s each on 16 vCPUs (AMD EPYC)."]}